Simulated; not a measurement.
{"formula": "Ca5Bi3O", "space_group": "I4/mcm", "property": "optical response and colour of a metal", "method": {"name": "r²SCAN+rVV10", "program": "dft", "known_error": "In our tests on 21 metals, its reflectance near 633 nm missed the measured one by 4 percentage points in the median, but by 19 to 28 in copper, TiN and AuAl₂, and in an earlier test by 38 in VN."}, "notes": ["The spectrum is that of independent particles, without local fields or spin–orbit coupling. The free electrons' damping isn't calculated, but taken as 0.1 eV. The transitions between bands are smeared by 0.1 eV, and their lifetimes, which would smooth peaks and dips, are left out.", "A reflectance is a flat surface's at normal incidence, and the colour is that of its mirror reflection in daylight. They and ε are means over polarisations. The film is free-standing and has that mean ε, and the sunlight is AM1.5G. The sphere is far smaller than the wavelength, and a value for a range is a mean over photon energy.", "The lowest plasmon is taken as the first energy at which ε₁ rises through zero with an ε₂ under 2, or under 5 if that zero is sharp. The strongest peak of energy loss can lie far higher."], "values": {"unscreened_plasma_energy_of_free_electrons_eV": 2.24, "least_unscreened_plasma_energy_over_polarisations_eV": 0.3, "polarisation_of_plasmon_and_onset": "across c", "lowest_plasmon_eV": 0.86, "interband_onset_eV": null, "width_of_clear_window_above_plasmon_eV": 0.0, "reflectance_percent": {"450 nm": 41, "550 nm": 30, "633 nm": 32, "650 nm": 32}, "permittivity_at_633_nm": {"ε1": 8.9, "ε2": 6.0}, "interband_ε2": {"0.5 eV": 5.8, "0.75 eV": 1.1, "1 eV": 1.6, "1.25 eV": 2.5, "1.5 eV": 3.4, "2 eV": 5.8, "3 eV": 20, "5 eV": 6.3}, "colour_CIELAB": {"L*": 62, "a*": 7, "b*": -13, "C*": 15}, "sunlight_absorbed_by_an_opaque_piece_percent": 66, "daylight_through_a_10_nm_film_percent": 54, "width_of_hyperbolic_range_eV": 0.49, "absorption_of_a_small_sphere_in_water_um2_per_um3": {"400 to 700 nm": 7.3, "700 to 1350 nm": 3.4}, "mean_interband_ε2_from_800_to_2500_nm": 2.3}, "structure": {"cell": {"a": 8.345, "c": 14.527}, "sites": [["Ca", "4c", 0, 0, 0], ["Ca", "16l", 0.1451, 0.6451, 0.154], ["Bi", "4a", 0, 0, 0.25], ["Bi", "8h", 0.3509, 0.8509, 0], ["O", "4b", 0, 0.5, 0.25]], "relaxed_in": "r²SCAN+rVV10", "starting_structure": "a calculated one from the Alexandria database"}, "ground_state": {"method": "r²SCAN+rVV10", "program": "dft", "energy_above_hull_meV_per_atom": 19, "magnetic_order": "none"}, "notes_on_the_results": {"notes": ["The free electrons' plasma energy is 2.24 eV (2.7 across c and 0.3 along c). The plasmon is given for light polarised across c, where the crystal conducts best. With the transitions between bands, the lowest plasmon lies at 0.86 eV, where that polarisation's ε₁ rises through zero and ε₂, with the free electrons' part, is 2.4. With such a loss a zero counts only if its width is under a fifth of its energy, and this one's width is 0.13 eV, which depends on the assumed damping. By axis, the lowest plasmons are: 0.86 eV across c and none under 8 eV along c.", "Up to 8 eV, the mean ε₂ of the transitions between bands has local peaks of 6.1 at 1.9 eV and 20 at 3.0 eV. For light polarised across c, the ε₂ of the transitions between bands is already over 1 at 0.3 eV, the lowest energy that is looked at, so no onset is given. It is over 1 at the plasmon, so no clear window, in which it would stay under 1, opens there.", "Between 0.5 and 5 eV, a small sphere of it in water absorbs with its most prominent peak at 0.78 eV, where its cross-section for each volume is 21 μm² per μm³ and ε is −3.2 + 2.6i for the polarisation that absorbs most. By 5 eV that cross-section has risen further, to 79. The sphere's plasmon needs ε₁ near −3.5 and a small ε₂.", "From 0.3 eV, the lowest energy that is looked at, to 0.79 eV the crystal is hyperbolic: ε₁ is negative for one polarisation and positive for another, and in both larger in size than ε₂. The loss matters least at 0.64 eV, where ε is −12 + 5.3i across c and 9.8 + 1.3i along c. Its upper end is set by the negative ε₁, and just beyond it ε is −2.3 + 2.5i across c."]}, "run_times": {"this_property": ["r²SCAN+rVV10 single point with independent-particle optics (18 atoms, 147 k-points, 187 empty bands): 30 min on 16 vCPUs (AMD EPYC)."]}}